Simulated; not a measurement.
{"formula": "Ca2In3Ga", "space_group": "P3m1", "property": "optical response and colour of a metal", "method": {"name": "r²SCAN", "program": "dft", "known_error": "In our tests on 21 metals, its reflectance near 633 nm missed the measured one by 4 percentage points in the median, but by 19 to 28 in copper, TiN and AuAl₂, and in an earlier test by 38 in VN."}, "notes": ["The spectrum is that of independent particles, without local fields or spin–orbit coupling. The free electrons' damping isn't calculated, but taken as 0.1 eV. The transitions between bands are smeared by 0.1 eV, and their lifetimes, which would smooth peaks and dips, are left out.", "A reflectance is a flat surface's at normal incidence, and the colour is that of its mirror reflection in daylight. They and ε are means over polarisations. The film is free-standing and has that mean ε, and the sunlight is AM1.5G. The sphere is far smaller than the wavelength, and a value for a range is a mean over photon energy.", "The lowest plasmon is taken as the first energy at which ε₁ rises through zero with an ε₂ under 2, or under 5 if that zero is sharp. The strongest peak of energy loss can lie far higher. Over 8 eV ε₁ often grazes zero, so the plasmon can be many eV wide, and another zero could have counted. Its energy hasn't been tested against measurement."], "structure": {"cell": {"a": 4.801, "c": 7.687}, "sites": [["Ca", "1a", 0, 0, 0], ["Ca", "1a", 0, 0, 0.4888], ["In", "1b", "1/3", "2/3", 0.2097], ["In", "1b", "1/3", "2/3", 0.7975], ["In", "1c", "2/3", "1/3", 0.6937], ["Ga", "1c", "2/3", "1/3", 0.3048]], "relaxed_in": "r²SCAN", "starting_structure": "a calculated one from the Open Quantum Materials Database"}, "values": {"unscreened_plasma_energy_of_free_electrons_eV": 1.99, "least_unscreened_plasma_energy_over_polarisations_eV": 1.42, "polarisation_of_plasmon_and_onset": "across c", "lowest_plasmon_eV": 11.84, "interband_onset_eV": null, "reflectance_percent": {"450 nm": 65, "550 nm": 68, "633 nm": 68, "650 nm": 67}, "permittivity_at_633_nm": {"ε1": 7.9, "ε2": 63}, "interband_ε2": {"0.5 eV": 9.0, "0.75 eV": 8.7, "1 eV": 9.2, "1.25 eV": 18, "1.5 eV": 24, "2 eV": 59, "3 eV": 16, "5 eV": 3.6}, "colour_CIELAB": {"L*": 86, "a*": 0, "b*": 3, "C*": 3}, "sunlight_absorbed_by_an_opaque_piece_percent": 41, "daylight_through_a_10_nm_film_percent": 10, "width_of_hyperbolic_range_eV": 0.0, "absorption_of_a_small_sphere_in_water_um2_per_um3": {"400 to 700 nm": 9.5, "700 to 1350 nm": 1.6}, "mean_interband_ε2_from_800_to_2500_nm": 14}, "ground_state": {"method": "r²SCAN", "program": "dft", "energy_above_hull_meV_per_atom": 21, "magnetic_order": "none"}, "notes_on_the_results": {"notes": ["The free electrons' plasma energy is 1.99 eV (2.2 across c and 1.4 along c). The plasmon is given for light polarised across c, where the crystal conducts best. That polarisation's ε₁ first rises through zero at 0.36 eV, but with an ε₂ of 15 that is too damped to count as a plasmon. The lowest zero that is sharp, or has little loss, is the plasmon at 11.84 eV.", "Up to 8 eV, the mean ε₂ of the transitions between bands has a local peak of 63 at 2.0 eV. For light polarised across c, the ε₂ of the transitions between bands is already over 1 at 0.3 eV, the lowest energy that is looked at, so no onset is given. A clear window, in which it stays under 1 just above the plasmon, is looked for only where the plasmon lies under 5 eV.", "At 633 nm, by axis, ε is 17 + 54i across c and −11 + 82i along c. Depending on the polarisation, it reflects 65% across c and 75% along c, a contrast of 10 points.", "The absorption of a small sphere of it in water has no strong, clear peak between 0.5 and 5 eV, but rises to 127 μm² per μm³ by 5 eV. The sphere's plasmon needs ε₁ near −3.5 and a small ε₂.", "From 1.94 eV to 2.08 eV, ε₁ is negative for one polarisation and positive for another, and that is the widest of several such stretches. But to count as hyperbolic it has to be larger in size than ε₂ in both, and no such range is 0.05 eV wide. Within that stretch it comes nearest at 1.99 eV, where ε is 12 + 54i across c and −20 + 74i along c."]}, "run_times": {"this_property": ["r²SCAN single point with independent-particle optics (6 atoms, 450 k-points, 90 bands, k·p interpolation between the k-points): 56 s on 4 vCPUs (AMD EPYC)."]}}